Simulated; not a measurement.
{"material": "WTeSe on WSe₂", "family": "stacked monolayers of transition-metal dichalcogenides", "design": {"first": "WSe2", "second": "WTeSe"}, "what": "The band offsets of one monolayer on another. The barrier for an electron is the second sheet's conduction edge less the first's, and for a hole the first's valence edge less the second's. Where a sheet's two faces are of different elements, the one named last faces the other sheet. A polar sheet's free structure may be given either way up. No sheet's stability was tested. Structures are Cartesian, in Å.", "method": "Each free sheet is relaxed in r²SCAN+rVV10 within its structure type, after a rough relaxation in PBEsol. Its band edges against the vacuum are HSE06's, with r²SCAN's shift by spin–orbit coupling. A slightly strained common cell, relaxed in r²SCAN+rVV10, adds the dipole that joining makes. It stands for a twisted or incommensurate stack, on which the spacing and binding depend. The sheets' mixing of states and screening of each other are left out, as are excitons, and an alloy is one ordered cell. All is in VASP, without spin polarisation.", "check_against_measurements": {"summary": "Five measured barriers for electrons, all between dichalcogenides of Mo, W or Pt, were missed by 0.07 eV on average, and the difference between two that share a sheet by 0.13 eV, against 0.29 for predicting no change. Three are differences of excitons' energies that neglect their binding, so are probably too small (Baranowski 2017, Catanzaro 2023, Zhao 2024), one is converted from a valence offset (Li 2021, with Goryca 2019's gaps), and the only one from tunnelling spectra was missed by 0.26 eV (Zhang 2025). No polar sheet, no sheet of Zr, Hf or Pd, and no gap or binding energy was checked.", "properties": {"barrier for electrons": {"bar": "missed, with only five measured junctions and four independent changes, where it asks for six of each (their error in a change was 0.13 eV, against 0.29 for predicting none)", "least_change_taken_as_resolved": "0.3 eV"}}, "failed": {"barrier for holes": "an error in a change of 1.12 eV, against a bar of 0.35 and 1.07 for predicting no change, mostly through three doubtful measurements among nine"}}, "caution": "Some of these results are doubtful; see the notes after them.", "first": {"name": "WSe2", "formula": "WSe2", "structure_type": "trigonal prisms, like MoS₂", "edges_against_the_facing_vacuum_eV": {"r2SCAN": {"valence": -5.308, "conduction": -3.622}, "HSE06": {"valence": -5.493, "conduction": -3.472}, "HSE06_with_spin_orbit_shift": {"valence": -5.248, "conduction": -3.527}}, "edges_in_this_cell's_zone": ["K", "K"], "gap_eV": 1.72, "least_direct_gap_eV": 1.72, "vacuum_rise_from_far_to_facing_side_eV": -0.0, "before_relaxing": {"symbols": ["Se", "W", "Se"], "cell": [[3.3667, 0.0, 0.0], [-1.68335, 2.915648, 0.0], [0.0, 0.0, 17.362545]], "positions": [[-0.0, 1.943765, 7.0], [0.0, 0.0, 8.681272], [-0.0, 1.943765, 10.362545]]}, "relaxed": {"symbols": ["Se", "W", "Se"], "cell": [[3.304491, 0.0, 0.0], [-1.652245, 2.861773, 0.0], [0.0, 0.0, 17.333978]], "positions": [[-0.0, 1.907849, 7.0], [-0.0, 0.0, 8.666989], [-0.0, 1.907849, 10.333978]]}}, "second": {"name": "WTeSe", "formula": "WTeSe", "structure_type": "trigonal prisms, like MoS₂", "edges_against_the_facing_vacuum_eV": {"r2SCAN": {"valence": -5.487, "conduction": -4.011}, "HSE06": {"valence": -5.675, "conduction": -3.876}, "HSE06_with_spin_orbit_shift": {"valence": -5.42, "conduction": -3.926}}, "edges_in_this_cell's_zone": ["K", "K"], "gap_eV": 1.493, "least_direct_gap_eV": 1.493, "vacuum_rise_from_far_to_facing_side_eV": 0.772, "before_relaxing": {"symbols": ["Se", "W", "Te"], "cell": [[3.3667, 0.0, 0.0], [-1.68335, 2.915648, 0.0], [0.0, 0.0, 17.626594]], "positions": [[-0.0, 1.943765, 7.0], [0.0, 0.0, 8.681272], [-0.0, 1.943765, 10.626594]]}, "relaxed": {"symbols": ["Se", "W", "Te"], "cell": [[3.420132, 0.0, 0.0], [-1.710066, 2.961921, 0.0], [0.0, 0.0, 17.471381]], "positions": [[-0.0, 1.974614, 7.0], [-0.0, 0.0, 8.614194], [-0.0, 1.974614, 10.471381]]}}, "alignment": "type II, with electrons in WTeSe and holes in WSe₂, 1.35 eV apart", "barriers_from_first_into_second_eV": {"electron": -0.371, "hole": 0.144}, "stack": {"principal_strains": [[-0.0028, -0.0028], [0.0028, 0.0028]], "spacing_A": 3.54, "rigid_binding_meV_per_A2": 17.54, "rise_of_second_sheet_by_the_dipole_eV": 0.029, "before_relaxing": {"symbols": ["Se", "W", "Se", "Se", "W", "Se", "Se", "W", "Se", "Se", "W", "Se", "Se", "W", "Se", "Se", "W", "Se", "Se", "W", "Se", "Se", "W", "Se", "Se", "W", "Se", "Se", "W", "Se", "Se", "W", "Se", "Se", "W", "Se", "Se", "W", "Se", "Se", "W", "Te", "Se", "W", "Te", "Se", "W", "Te", "Se", "W", "Te", "Se", "W", "Te", "Se", "W", "Te", "Se", "W", "Te", "Se", "W", "Te", "Se", "W", "Te", "Se", "W", "Te", "Se", "W", "Te", "Se", "W", "Te"], "cell": [[11.881144, 0.0, 0.0], [5.940572, 10.289374, 0.0], [0.0, 0.0, 24.081359]], "positions": [[10.510244, 8.178733, 7.0], [9.139342, 9.497883, 8.666989], [10.510244, 8.178733, 10.333978], [13.709013, 7.387243, 7.0], [12.338112, 8.706393, 8.666989], [13.709013, 7.387243, 10.333978], [5.026638, 6.595752, 7.0], [15.536881, 7.914903, 8.666989], [5.026638, 6.595752, 10.333978], [8.225408, 5.804262, 7.0], [6.854506, 7.123413, 8.666989], [8.225408, 5.804262, 10.333978], [11.424178, 5.012772, 7.0], [10.053276, 6.331922, 8.666989], [11.424178, 5.012772, 10.333978], [2.741803, 4.221282, 7.0], [13.252046, 5.540432, 8.666989], [2.741803, 4.221282, 10.333978], [5.940573, 3.429791, 7.0], [4.569671, 4.748942, 8.666989], [5.940573, 3.429791, 10.333978], [9.139342, 2.638301, 7.0], [7.768441, 3.957451, 8.666989], [9.139342, 2.638301, 10.333978], [12.338112, 1.846811, 7.0], [10.96721, 3.165961, 8.666989], [12.338112, 1.846811, 10.333978], [3.655737, 1.05532, 7.0], [2.284835, 2.374471, 8.666989], [3.655737, 1.05532, 10.333978], [6.854507, 0.26383, 7.0], [5.483605, 1.582981, 8.666989], [6.854507, 0.26383, 10.333978], [15.993849, 9.761713, 7.0], [8.682375, 0.79149, 8.666989], [15.993849, 9.761713, 10.333978], [7.311474, 8.970223, 7.0], [0.0, 0.0, 8.666989], [7.311474, 8.970223, 10.333978], [14.171335, 7.029582, 13.609978], [15.161431, 8.744478, 15.224172], [14.171335, 7.029582, 17.081359], [11.201049, 5.314687, 13.609978], [12.191144, 7.029582, 15.224172], [11.201049, 5.314687, 17.081359], [11.201049, 1.884896, 13.609978], [12.191144, 3.599791, 15.224172], [11.201049, 1.884896, 17.081359], [8.230763, 7.029582, 13.609978], [9.220858, 8.744478, 15.224172], [8.230763, 7.029582, 17.081359], [8.230763, 3.599791, 13.609978], [9.220858, 5.314687, 15.224172], [8.230763, 3.599791, 17.081359], [8.230763, 0.17, 13.609978], [9.220858, 1.884896, 15.224172], [8.230763, 0.17, 17.081359], [5.260477, 5.314687, 13.609978], [6.250572, 7.029582, 15.224172], [5.260477, 5.314687, 17.081359], [5.260477, 1.884896, 13.609978], [6.250572, 3.599791, 15.224172], [5.260477, 1.884896, 17.081359], [11.201049, 8.744478, 13.609978], [6.250572, 0.17, 15.224172], [11.201049, 8.744478, 17.081359], [2.290191, 3.599791, 13.609978], [3.280286, 5.314687, 15.224172], [2.290191, 3.599791, 17.081359], [2.290191, 0.17, 13.609978], [3.280286, 1.884896, 15.224172], [2.290191, 0.17, 17.081359], [5.260477, 8.744478, 13.609978], [0.31, 0.17, 15.224172], [5.260477, 8.744478, 17.081359]]}, "relaxed": {"symbols": ["Se", "W", "Se", "Se", "W", "Se", "Se", "W", "Se", "Se", "W", "Se", "Se", "W", "Se", "Se", "W", "Se", "Se", "W", "Se", "Se", "W", "Se", "Se", "W", "Se", "Se", "W", "Se", "Se", "W", "Se", "Se", "W", "Se", "Se", "W", "Se", "Se", "W", "Te", "Se", "W", "Te", "Se", "W", "Te", "Se", "W", "Te", "Se", "W", "Te", "Se", "W", "Te", "Se", "W", "Te", "Se", "W", "Te", "Se", "W", "Te", "Se", "W", "Te", "Se", "W", "Te", "Se", "W", "Te"], "cell": [[11.881144, 0.0, 0.0], [5.940572, 10.289374, 0.0], [0.0, 0.0, 24.347689]], "positions": [[10.51008, 8.178712, 7.000419], [9.138606, 9.49808, 8.67132], [10.507389, 8.177239, 10.340013], [13.708911, 7.387334, 7.000155], [12.336714, 8.707027, 8.670486], [13.706763, 7.389413, 10.33727], [5.026791, 6.596162, 7.000471], [15.536752, 7.915708, 8.670616], [5.02628, 6.597398, 10.34277], [8.225493, 5.80431, 7.000404], [6.854583, 7.123255, 8.671599], [8.225087, 5.800831, 10.342307], [11.424174, 5.012792, 7.0], [10.052701, 6.33117, 8.670264], [11.425379, 5.01017, 10.335769], [2.741784, 4.221477, 7.000016], [13.252448, 5.540797, 8.669091], [2.744629, 4.223887, 10.338661], [5.940592, 3.429867, 7.000779], [4.570836, 4.749771, 8.670978], [5.941474, 3.43022, 10.345297], [9.139523, 2.638006, 7.000484], [7.768702, 3.956584, 8.67149], [9.140189, 2.636192, 10.343361], [12.338314, 1.846726, 7.000466], [10.967695, 3.164645, 8.669727], [12.341153, 1.847268, 10.341624], [3.655385, 1.0553, 7.000597], [2.285815, 2.374804, 8.670442], [3.6567, 1.056628, 10.344206], [6.854348, 0.263731, 7.000506], [5.483314, 1.58356, 8.671741], [6.852116, 0.264875, 10.343839], [15.993782, 9.761824, 7.000693], [8.681772, 0.791275, 8.671263], [15.992238, 9.762989, 10.343856], [7.311344, 8.970103, 7.000771], [7.3e-05, -0.00024, 8.6726], [7.311297, 8.969445, 10.344449], [14.174125, 7.027196, 13.886061], [15.162033, 8.744732, 15.492746], [14.17111, 7.029751, 17.347465], [11.198782, 5.316783, 13.887416], [12.191601, 7.029769, 15.494206], [11.201325, 5.314599, 17.347689], [11.197696, 1.885198, 13.88137], [12.190254, 3.599201, 15.493584], [11.201037, 1.885125, 17.34712], [8.23138, 7.031525, 13.88086], [9.220802, 8.744781, 15.492438], [8.230656, 7.029769, 17.347073], [8.228758, 3.601017, 13.880103], [9.219899, 5.315487, 15.494186], [8.230765, 3.599914, 17.347217], [8.231685, 0.170946, 13.87963], [9.220349, 1.885101, 15.49314], [8.230997, 0.169839, 17.347221], [5.260547, 5.311758, 13.880112], [6.250251, 7.029035, 15.492292], [5.260577, 5.314745, 17.347232], [5.261635, 1.884297, 13.878389], [6.25, 3.59925, 15.49309], [5.260265, 1.885059, 17.347087], [11.204851, 8.747142, 13.883693], [6.25174, 0.170769, 15.494152], [11.200901, 8.744375, 17.347379], [2.288941, 3.596706, 13.884815], [3.28093, 5.313755, 15.494482], [2.289993, 3.599956, 17.347452], [2.289816, 0.170723, 13.879372], [3.280601, 1.883543, 15.493096], [2.290339, 0.169896, 17.347067], [5.26149, 8.743246, 13.879823], [0.310101, 0.170029, 15.492602], [5.260347, 8.744557, 17.346982]]}}, "notes_on_the_results": {"warnings": ["One barrier is too near zero for this method to settle the type of alignment."]}, "run_times": ["r²SCAN+rVV10 relaxation of a free sheet in VASP, on 10×10 k-points (3 atoms): 314 s on 16 vCPUs (Intel Xeon).", "r²SCAN and HSE06 bands of a free sheet in VASP, on 18×18 k-points, 2 runs (3 atoms): 209 to 241 s each on 16 vCPUs (Intel Xeon).", "r²SCAN bands of a free sheet with spin–orbit coupling in VASP, on 36×36 k-points, 2 runs (3 atoms): 333 to 575 s each on 16 vCPUs (AMD EPYC).", "r²SCAN+rVV10 relaxation of a free sheet in VASP, on 9×9 k-points (3 atoms): 325 s on 16 vCPUs (Intel Xeon).", "r²SCAN+rVV10 search for the stack's spacing in VASP, on 2×2 k-points (75 atoms): 1,001 s on 60 vCPUs (Intel Xeon).", "r²SCAN+rVV10 relaxation of the stack in VASP, on 2×2 k-points (75 atoms): 689 s on 60 vCPUs (Intel Xeon).", "r²SCAN+rVV10 energy and dipole of the stack in VASP, on 2×2 k-points (75 atoms): 1,163 s on 60 vCPUs (AMD EPYC).", "r²SCAN+rVV10 energy and dipole of the stack's lower sheet in VASP, on 2×2 k-points (39 atoms): 559 s on 60 vCPUs (AMD EPYC).", "r²SCAN+rVV10 energy and dipole of the stack's upper sheet in VASP, on 2×2 k-points (36 atoms): 239 s on 60 vCPUs (Intel Xeon)."]}